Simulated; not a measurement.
{"formula": "ZnScGaO4", "space_group": "Imma", "property": "Bader charges", "method": {"name": "r²SCAN, with Bader's analysis of the density", "program": "our DFT code", "known_error": "In our tests on over 100 crystals, our DFT code's and VASP's mean charges of an element differed by 0.01 e in the median, and by about 0.3 e at most, in perchlorates, where our DFT code's match a calculation with all the electrons."}, "notes": ["A Bader charge is not an oxidation state: in a salt it's usually smaller, and in an alloy it also counts how the atoms share the space.", "Our own script averages the atoms' charges, and gives any maximum of the density on a bond between two like atoms of a non-metal or metalloid to those atoms.", "The remaining notes are on the crystal's structure and ground state.", "The gap in r²SCAN is typically 20 to 30% too narrow, by our tests."], "structure": {"cell": {"a": 5.967, "b": 6.118, "c": 8.51}, "sites": [["Zn", "4e", 0, 0.25, 0.6225], ["Sc", "4a", 0, 0, 0], ["Ga", "4c", 0.25, 0.25, 0.25], ["O", "8h", 0, 0.0276, 0.2472], ["O", "8i", 0.2352, 0.25, 0.0148]], "relaxed_in": "r²SCAN", "starting_structure": "a calculated one from the Alexandria database"}, "values": {"mean_charges_e": {"Zn": 1.34, "Sc": 2.09, "Ga": 1.97, "O": -1.35}, "mean_basin_volumes_Å3": {"Zn": 11.1, "Sc": 8.0, "Ga": 7.1, "O": 12.9}}, "ground_state": {"method": "r²SCAN", "program": "our DFT code", "energy_above_hull_meV_per_atom": 54, "magnetic_order": "none"}, "run_times": {"this_property": ["Our DFT code, r²SCAN single point with Bader charges (14 atoms, 288 k-points): 27 s on 4 vCPUs (AMD EPYC)."]}}